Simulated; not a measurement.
{"material": "amorphous SiO₂/largely crystalline HfO₂ with an oxide layer of 50% Ho and 50% Tl", "family": "dipole layers between amorphous silica and largely crystalline hafnia", "design": {"dopant": "Ho", "codopant": "Tl", "share": 50}, "added_cations_1e14_per_cm2": {"Ho": 3.63, "Tl": 3.63}, "method": "Learned potentials made this structure. NEP89 quenched the two films, and PET-MAD relaxed them, and then, with every mass set to 25 u, melted the middle of the stack at 5000 K, held it at 3200 K for 4.5 ps, cooled it to 1400 K in 9 ps and then to 100 K, and relaxed it. r²SCAN in our DFT code at 500 eV (PAW, Γ point, dipole correction) then relaxed it for up to 12 steps, towards 0.12 eV/Å. Atoms tagged 0 stayed where the potentials put them, and those tagged 2 moved as one body. The undoped stacks' and crystalline oxides' values were calculated beforehand in our DFT code, with the same PAW files. A threshold shift is the vacuum step of a blank, which is the same stack with a layer of HfO₂, less this stack's. The learned potential is poor for open 4f shells, so it melted Y in place of Ho, and only the DFT relaxation tells the two apart. There Ho is trivalent, with its 4f electrons held in the core, so their levels are left out of the gap.", "check_against_measurements": "This method missed its check: for six elements, differences between mean shifts were 0.32 V off, where 0.25 was allowed and predicting no change gives 0.44. That supports a large change's direction, and not its size. The other quantities are unchecked. No measured shift was compared for Ho. No measured shift was compared for Tl.", "limits": "There is no silicon channel, gate metal or fixed charge, and the layer was put at the interface by hand. The potentials have no explicit long-range electrostatics. PET-MAD's energies favour large dipoles more than r²SCAN's do, so it probably exaggerates differences between layers. The slab's free faces can set its gap. The melt's height is fixed by an assumed volume for each oxide, which the added thickness mostly repeats.", "note": "This is one small glass. Its step scatters from glass to glass by 0.6 to 1.2 V, depending on the layer, so only the mean of many is a prediction. A state's shares are as our DFT code divides it among the atoms, and another division would give other shares.", "caution": "Some of these results are doubtful; see the notes after them.", "zero_of_the_shifts": "The blank only adds HfO₂ to HfO₂, which should shift nothing, yet its vacuum step lies 0.26 ± 0.05 V from that of the stack with no layer, for an unknown cause. So the zero of these shifts is unsure by about that much, and those from the blank were mostly more negative than the measured ones.", "threshold_shift_of_all_cells_V": {"mean": -0.807, "standard_error": 0.076, "cells": 126, "mean_from_the_stack_with_no_layer": -0.536}, "r2SCAN": {"vacuum_step_hafnia_less_silica_eV": -0.642, "slab_gap_eV": 3.476, "highest_filled_state_shares": {"O": 0.75, "Si": 0.01, "Hf": 0.02, "Ho": 0.01, "Tl": 0.21}, "lowest_empty_state_shares": {"O": 0.34, "Si": 0.03, "Hf": 0.02, "Ho": 0.03, "Tl": 0.59}, "threshold_shift_V": -1.216, "largest_force_left_eV_per_angstrom": 0.104, "dopants": {"Ho": {"effective_coordination_number": 5.09, "oxygen_bond_angstrom": 2.238, "share_of_its_oxygens_on_Si": 0.06, "share_of_its_oxygens_on_Hf": 0.94}, "Tl": {"effective_coordination_number": 2.93, "oxygen_bond_angstrom": 2.609, "share_of_its_oxygens_on_Si": 0.46, "share_of_its_oxygens_on_Hf": 0.62}}, "Si_O_Si_bridges": 46, "oxygens_on_one_Si": 4, "O_O_bonds": 0}, "structure_from_the_learned_potentials": {"cell_angstrom": [10.5, 10.5, 29.0], "elements": "O O Si O Si O O O O O Si Si O O O O O O O Si O O Si O O O O O Si O O O O Si O Si O Si O O Si O O O Si O O O Si O Si Si Si Si Si O O O O O O O O O Si Si Si Si O Si O Si Hf O O O Hf Hf O O O O O O Hf Hf O O O O O O O O O O O O O O O Hf Hf O O Hf Hf O O Hf Hf O O O Hf O O Hf Hf Hf O Hf O O O O O Hf O O Hf Hf O Hf O O O O Hf Hf O O Hf Hf O Ho O O Tl O Tl Tl O O Tl Ho Ho O O Ho", "tags": "0001001101111000001110110011010100000101011001001011111111001111100000001122122121212221211112212222221121111222212211221121211222112111121211121111111111111111", "positions_angstrom": [[3.497, 2.172, 6.129], [4.709, 10.22, 8.456], [0.591, 2.062, 8.491], [7.494, 2.59, 9.225], [2.102, 1.363, 6.139], [1.678, 7.81, 5.031], [0.725, 1.995, 10.093], [1.934, 2.016, 12.418], [9.574, 1.588, 8.147], [8.657, 0.426, 10.31], [7.095, 4.092, 9.599], [9.791, 5.107, 11.094], [5.804, 4.091, 10.58], [1.025, 2.388, 5.474], [9.637, 4.157, 6.222], [4.038, 8.484, 5.683], [7.383, 0.137, 8.098], [5.687, 0.768, 6.289], [4.452, 6.424, 10.822], [4.346, 4.764, 10.627], [10.481, 5.812, 9.804], [10.448, 8.305, 8.764], [4.691, 1.02, 9.453], [8.304, 4.679, 10.527], [1.365, 6.654, 7.412], [8.922, 6.267, 7.842], [8.477, 7.504, 10.3], [2.322, 7.614, 9.669], [2.509, 8.99, 5.789], [9.273, 9.19, 12.162], [2.26, 10.498, 5.264], [3.43, 1.472, 10.372], [4.19, 7.248, 8.06], [8.236, 1.189, 8.966], [9.948, 6.637, 5.496], [6.011, 10.142, 7.43], [7.526, 5.428, 5.802], [3.594, 6.639, 9.407], [5.747, 3.474, 6.204], [9.581, 7.856, 15.07], [4.978, 2.168, 6.743], [9.822, 6.353, 12.162], [0.016, 3.831, 11.77], [4.911, 2.234, 8.386], [9.001, 5.64, 6.351], [3.151, 0.49, 18.205], [5.216, 6.1, 6.164], [1.629, 1.094, 7.688], [0.506, 2.283, 11.664], [0.963, 3.523, 7.851], [8.354, 6.871, 14.653], [9.542, 6.991, 9.141], [5.732, 0.412, 12.169], [3.441, 2.238, 11.828], [8.81, 7.634, 11.919], [3.457, 4.992, 9.256], [7.065, 7.286, 15.571], [4.72, 1.672, 12.663], [6.573, 4.87, 8.257], [2.074, 9.091, 7.342], [7.337, 0.574, 12.623], [5.849, 0.71, 10.544], [9.938, 1.267, 12.373], [3.553, 3.866, 11.705], [8.761, 0.228, 11.892], [6.244, 4.941, 6.65], [4.938, 7.596, 6.692], [1.471, 7.997, 8.337], [6.199, 8.6, 6.964], [1.042, 6.544, 5.813], [1.518, 5.007, 5.529], [0.704, 3.779, 6.248], [9.579, 2.896, 19.979], [6.065, 1.722, 17.024], [6.296, 6.493, 22.154], [9.796, 3.97, 21.964], [0.247, 8.044, 16.724], [8.046, 5.378, 22.446], [8.042, 9.257, 23.9], [4.665, 2.881, 19.06], [6.296, 3.968, 21.962], [2.777, 8.285, 18.385], [2.796, 6.492, 22.155], [1.066, 6.107, 16.502], [4.545, 5.378, 22.446], [1.044, 0.13, 22.432], [8.049, 6.818, 23.966], [7.904, 10.381, 20.345], [9.795, 1.249, 22.146], [4.312, 7.984, 20.327], [8.173, 5.266, 20.42], [0.975, 10.034, 17.084], [8.342, 7.873, 19.833], [4.543, 9.258, 23.904], [4.546, 6.817, 23.969], [1.156, 5.623, 20.328], [6.293, 9.221, 21.95], [4.544, 4.004, 23.915], [9.796, 6.495, 22.144], [4.543, 1.562, 23.96], [9.796, 9.224, 21.948], [6.296, 7.967, 23.536], [3.005, 9.75, 19.779], [4.728, 0.088, 20.368], [2.796, 9.218, 21.95], [3.129, 9.516, 16.582], [9.647, 9.58, 19.545], [0.327, 7.883, 18.995], [6.33, 9.327, 18.358], [1.044, 5.378, 22.445], [9.796, 7.966, 23.531], [1.046, 4.004, 23.917], [1.045, 1.561, 23.962], [1.198, 2.562, 19.802], [2.796, 7.967, 23.537], [2.794, 1.245, 22.144], [10.476, 2.418, 16.503], [2.856, 6.708, 19.75], [9.795, 2.711, 23.544], [6.295, 2.711, 23.542], [5.083, 9.557, 12.615], [1.027, 1.437, 17.865], [8.044, 4.004, 23.918], [9.895, 4.314, 18.673], [2.794, 3.968, 21.961], [4.269, 5.252, 20.39], [9.747, 1.128, 18.9], [4.544, 0.129, 22.43], [1.04, 6.817, 23.966], [6.295, 1.245, 22.148], [9.701, 6.255, 19.492], [6.288, 8.361, 20.063], [8.045, 1.562, 23.964], [2.874, 3.68, 19.482], [6.32, 6.656, 18.735], [3.044, 5.406, 18.301], [9.059, 6.489, 17.534], [1.044, 9.257, 23.902], [4.186, 2.292, 16.756], [8.045, 0.132, 22.431], [2.424, 2.962, 17.612], [4.412, 8.033, 16.252], [7.428, 7.784, 17.451], [2.795, 2.711, 23.54], [4.357, 4.098, 15.854], [3.277, 6.154, 16.27], [8.692, 5.305, 14.85], [1.916, 8.326, 15.472], [1.996, 9.497, 13.281], [7.756, 7.307, 13.116], [5.063, 7.474, 13.668], [8.581, 0.774, 15.94], [8.991, 9.167, 17.556], [1.09, 10.255, 20.262], [6.381, 3.69, 14.51], [10.049, 4.6, 16.476], [6.31, 1.08, 19.099], [3.545, 0.746, 15.629], [7.62, 2.746, 19.632], [6.262, 4.539, 19.611]]}, "structure_after_r2SCAN": {"cell_angstrom": [10.5, 10.5, 29.0], "elements": "O O Si O Si O O O O O Si Si O O O O O O O Si O O Si O O O O O Si O O O O Si O Si O Si O O Si O O O Si O O O Si O Si Si Si Si Si O O O O O O O O O Si Si Si Si O Si O Si Hf O O O Hf Hf O O O O O O Hf Hf O O O O O O O O O O O O O O O Hf Hf O O Hf Hf O O Hf Hf O O O Hf O O Hf Hf Hf O Hf O O O O O Hf O O Hf Hf O Hf O O O O Hf Hf O O Hf Hf O Ho O O Tl O Tl Tl O O Tl Ho Ho O O Ho", "tags": "0001001101111000001110110011010100000101011001001011111111001111100000001122122121212221211112212222221121111222212211221121211222112111121211121111111111111111", "positions_angstrom": [[3.497, 2.172, 6.129], [4.709, 10.22, 8.456], [0.591, 2.062, 8.491], [7.497, 2.592, 9.204], [2.102, 1.363, 6.139], [1.678, 7.81, 5.031], [0.683, 2.056, 10.096], [1.865, 2.04, 12.406], [9.574, 1.588, 8.147], [8.631, 0.426, 10.307], [7.047, 4.069, 9.598], [9.666, 5.142, 11.147], [5.733, 4.02, 10.537], [1.025, 2.388, 5.474], [9.637, 4.157, 6.222], [4.038, 8.484, 5.683], [7.383, 0.137, 8.098], [5.687, 0.768, 6.289], [4.455, 6.386, 10.787], [4.3, 4.734, 10.591], [10.412, 5.859, 9.89], [10.448, 8.305, 8.764], [4.663, 1.024, 9.449], [8.217, 4.692, 10.531], [1.365, 6.654, 7.412], [8.922, 6.267, 7.842], [8.38, 7.55, 10.213], [2.322, 7.608, 9.663], [2.509, 8.99, 5.789], [9.106, 9.191, 12.15], [2.26, 10.498, 5.264], [3.38, 1.458, 10.35], [4.19, 7.248, 8.06], [8.236, 1.189, 8.966], [9.948, 6.637, 5.496], [6.011, 10.142, 7.43], [7.526, 5.428, 5.802], [3.586, 6.625, 9.395], [5.747, 3.474, 6.204], [8.784, 8.129, 14.88], [4.978, 2.168, 6.743], [9.554, 6.396, 12.202], [-0.088, 3.864, 11.81], [4.911, 2.234, 8.386], [9.001, 5.64, 6.351], [2.236, 0.84, 17.936], [5.216, 6.1, 6.164], [1.629, 1.094, 7.688], [0.438, 2.32, 11.673], [0.963, 3.523, 7.851], [7.609, 7.11, 14.444], [9.508, 7.014, 9.146], [5.687, 0.474, 12.154], [3.364, 2.235, 11.804], [8.55, 7.665, 11.852], [3.42, 4.986, 9.214], [6.257, 7.571, 15.251], [4.654, 1.711, 12.642], [6.573, 4.87, 8.257], [2.074, 9.091, 7.342], [7.281, 0.675, 12.609], [5.825, 0.762, 10.533], [9.893, 1.263, 12.357], [3.471, 3.866, 11.662], [8.681, 0.258, 11.893], [6.244, 4.941, 6.65], [4.938, 7.596, 6.692], [1.471, 7.997, 8.337], [6.199, 8.6, 6.964], [1.042, 6.544, 5.813], [1.518, 5.007, 5.529], [0.704, 3.779, 6.248], [8.584, 3.197, 19.737], [5.135, 2.189, 16.832], [5.298, 6.839, 21.87], [8.798, 4.316, 21.68], [-0.612, 8.39, 16.546], [7.048, 5.723, 22.162], [7.044, 9.603, 23.616], [3.668, 3.213, 18.861], [5.298, 4.314, 21.678], [1.791, 8.61, 18.057], [1.797, 6.838, 21.872], [0.206, 6.469, 16.314], [3.547, 5.724, 22.162], [0.046, 0.476, 22.148], [7.051, 7.164, 23.682], [6.912, 10.734, 20.067], [8.797, 1.595, 21.862], [3.311, 8.335, 20.008], [7.151, 5.634, 20.144], [0.071, 10.38, 16.849], [7.349, 8.221, 19.522], [3.545, 9.604, 23.62], [3.548, 7.163, 23.685], [0.187, 5.9, 20.042], [5.295, 9.567, 21.666], [3.546, 4.35, 23.631], [8.798, 6.841, 21.86], [3.545, 1.908, 23.677], [8.798, 9.57, 21.664], [5.298, 8.313, 23.252], [2.022, 10.084, 19.485], [3.75, 0.404, 20.085], [1.797, 9.564, 21.666], [2.25, 9.884, 16.299], [8.666, 9.921, 19.295], [-0.607, 8.203, 18.826], [5.397, 9.685, 18.064], [0.046, 5.724, 22.161], [8.798, 8.311, 23.247], [0.048, 4.35, 23.633], [0.047, 1.907, 23.679], [0.198, 2.9, 19.572], [1.797, 8.313, 23.253], [1.796, 1.59, 21.86], [9.538, 2.732, 16.262], [1.841, 7.058, 19.462], [8.797, 3.057, 23.26], [5.297, 3.056, 23.258], [5.073, 9.604, 12.561], [0.061, 1.772, 17.635], [7.046, 4.35, 23.634], [8.891, 4.629, 18.44], [1.796, 4.314, 21.677], [3.283, 5.612, 20.125], [8.749, 1.459, 18.62], [3.546, 0.474, 22.146], [0.042, 7.162, 23.682], [5.297, 1.591, 21.864], [8.709, 6.574, 19.25], [5.288, 8.719, 19.766], [7.047, 1.908, 23.68], [1.872, 4.033, 19.277], [5.354, 6.995, 18.439], [2.12, 5.752, 18.052], [8.152, 6.821, 17.294], [0.046, 9.602, 23.619], [3.224, 2.657, 16.581], [7.047, 0.477, 22.147], [1.43, 3.318, 17.4], [3.554, 8.404, 15.979], [6.509, 8.114, 17.188], [1.797, 3.056, 23.256], [3.383, 4.475, 15.689], [2.384, 6.512, 16.07], [7.911, 5.55, 14.707], [1.037, 8.682, 15.205], [1.38, 9.343, 12.942], [7.287, 7.394, 12.816], [4.34, 7.704, 13.574], [7.581, 1.131, 15.772], [8.087, 9.478, 17.308], [0.114, 10.623, 19.967], [5.547, 4.005, 14.528], [9.248, 4.908, 16.296], [5.323, 1.44, 18.877], [2.697, 1.116, 15.392], [6.616, 3.09, 19.423], [5.262, 4.878, 19.367]]}, "notes_on_the_results": {"known_limit": "Where our DFT code holds a lanthanide's 4f shell in the core, it uses pslibrary's PAW files with an added f projector. That projector was set by agreement with VASP, so a repeat in VASP isn't wholly independent. "}, "run_times": ["melt and quench of 2 cells with the learned potential PET-MAD, 64 runs (160 atoms): 2,707 to 10,926 s each on 4 vCPUs (AMD EPYC, Intel Xeon).", "r²SCAN relaxation in our DFT code, 126 runs (160 atoms): 123 to 1,698 s each on 16 vCPUs (AMD EPYC, Intel Xeon).", "HSE06 single point in our DFT code, 4 runs (160 atoms): 469 to 783 s each on 16 vCPUs (AMD EPYC, Intel Xeon)."]}